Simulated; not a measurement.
{"formula": "Ba2Ni(PO4)2", "space_group": "P2_1/c", "property": "Bader charges", "method": {"name": "r²SCAN+U (U = 2.4 eV on Ni), with Bader's analysis of the density", "program": "our DFT code", "known_error": "In our tests on over 100 crystals, our DFT code's and VASP's mean charges of an element differed by 0.01 e in the median, and by about 0.3 e at most, in perchlorates, where our DFT code's match a calculation with all the electrons."}, "notes": ["A Bader charge is not an oxidation state: in a salt it's usually smaller, and in an alloy it also counts how the atoms share the space.", "Our own script averages the atoms' charges, and gives any maximum of the density on a bond between two like atoms of a non-metal or metalloid to those atoms.", "The remaining notes are on the crystal's structure and ground state.", "In our tests on oxides of divalent Mn or Ni, the gap in r²SCAN with a U was mostly too narrow, by up to 1.8 eV.", "r²SCAN+U can choose the wrong magnetic order, or give one to a crystal that really has none."], "values": {"mean_charges_e": {"Ba": 1.68, "Ni": 1.41, "P": 3.86, "O": -1.56}, "mean_basin_volumes_Å3": {"Ba": 24.9, "Ni": 9.2, "P": 2.8, "O": 15.5}}, "structure": {"cell": {"a": 5.325, "b": 8.826, "c": 16.908, "beta": 107.63}, "sites": [["Ba", "4e", 0.029, 0.1536, 0.2699], ["Ba", "4e", 0.1786, 0.7044, 0.981], ["Ni", "4e", 0.4081, 0.0105, 0.1335], ["P", "4e", 0.1902, 0.0851, 0.9214], ["P", "4e", 0.4185, 0.113, 0.6665], ["O", "4e", 0.0946, 0.6349, 0.6265], ["O", "4e", 0.2269, 0.0848, 0.0141], ["O", "4e", 0.2433, 0.0291, 0.5892], ["O", "4e", 0.2407, 0.5711, 0.3873], ["O", "4e", 0.2921, 0.6141, 0.8335], ["O", "4e", 0.3095, 0.2233, 0.1666], ["O", "4e", 0.3874, 0.1939, 0.8999], ["O", "4e", 0.3918, 0.0315, 0.7447]], "relaxed_in": "r²SCAN+U (U = 2.4 eV on Ni)", "starting_structure": "a measured one from the Crystallography Open Database"}, "ground_state": {"method": "r²SCAN+U", "program": "our DFT code", "energy_above_hull_meV_per_atom": 19, "magnetic_order": "antiferromagnetic"}, "run_times": {"this_property": ["Our DFT code, r²SCAN+U single point with Bader charges (104 atoms, 32 k-points, spin-polarised): 5.4 min on 16 vCPUs (AMD EPYC)."]}}